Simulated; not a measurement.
{"formula": "BaAu2SnSe4", "space_group": "I222", "property": "lattice thermal conductivity", "of": {"temperature_K": 600}, "method": {"name": "the phonons' Boltzmann equation with three-phonon, four-phonon and isotope scattering, and wave-like tunnelling between branches, on forces from r²SCAN+rVV10", "program": "The DFT code, phono3py 4.13 and FourPhonon 1.3, with our own scripts for the force constants", "known_error": "In our tests near 300 K, some in PBEsol, crystals that were too anharmonic for this method or had imaginary modes came out at 0.3 to 4 times the measured value."}, "notes": ["The crystal is taken as perfectly ordered, and any mixing of its elements on one kind of site, as in a solid solution, would usually lower the conductivity, and greatly if their masses differ widely.", "Wavevectors q are in the reciprocal axes of the conventional cell.", "The values leave out spin–orbit coupling."], "caution": "Some of these results are doubtful; see the notes after them.", "structure": {"cell": {"a": 6.83, "b": 8.052, "c": 8.375}, "sites": [["Ba", "2a", 0, 0, 0], ["Au", "4j", 0, 0.5, 0.1757], ["Sn", "2c", 0, 0, 0.5], ["Se", "8k", 0.2136, 0.1829, 0.3209]], "relaxed_in": "r²SCAN+rVV10", "starting_structure": "a calculated one, made by putting other elements into a structure from the Materials Project or the Crystallography Open Database and relaxing it with the learned potential PET-OMat"}, "values": {"conductivity_W_per_m_K": null}, "ground_state": {"method": "r²SCAN+rVV10", "program": "dft", "energy_above_hull_meV_per_atom": 22, "magnetic_order": "none"}, "notes_on_the_results": {"notes": ["The conductivity isn't settled, since in displacements as large as thermal motion's at 600 K the cubic forces are 31.5% of the harmonic ones, and we trust force constants of the lattice at rest only up to 30%. The fitted force constants give no imaginary phonon.", "Its phonons' widths are on average 8.1% of their frequencies, where we trust this perturbation theory only up to 8%. Without four-phonon scattering, whose calculated rates are unsure once they are so high, the mean width would be 4.2%. The solution itself came to 0.44 W/(m K), as a mean over directions. That and the figures below may be far off, and count as no values. In our tests, crystals that were too anharmonic mostly came out at 0.4 to 0.9 times their measured conductivities, but CuI at 4 times. The force constants were fitted to the forces in 178 randomly displaced supercells, with Born charges found by perturbation theory with r²SCAN.", "By direction, the solution came to 0.60 W/(m K) along a, 0.29 along b and 0.44 along c.", "The heat capacity is 1.43 MJ/(m³ K). In displacements as large as classical thermal motion's, the cubic forces are 31% of the harmonic ones. The strongest bonds set that figure, which says little of a loosely held atom. Over all the modes, most of which carry little heat, the phonons' widths are on average 8.1% of their frequencies, and would be 4.2% without four-phonon scattering. Four-phonon collisions make 22% of the scattering of those that carry the heat.", "Half of the heat is carried by phonons below 23 cm⁻¹, and nine tenths below 66, in a spectrum that reaches 240 and whose widest gap runs from 143 to 171. Half is carried by free paths of over 5.4 nm, in modes that hold 1.5% of the heat capacity. Half is carried by phonons that are faster than 1.1 km/s, and half by those that live longer than 4.9 ps. These medians follow whichever modes still carry the heat, so more scattering can raise them. Those figures are of the mean over directions. In the worst one, half of the heat is carried by modes that hold 0.52% of the heat capacity, and the carriers' velocities have a median component that way of 0.77 km/s, and their lifetimes a median of 5.0 ps. In the best, those are 1.0%, 0.94 km/s and 4.6 ps.", "By frequency, in steps of 10 cm⁻¹ from zero, the shares of the heat are 14, 26, 24, 13, 7, 4, 3, 2 and 2%, with 4% above 90. By branch, counted from the lowest at each wavevector, the first 6 carry 24, 27, 23, 5, 4 and 2%, and the other 18 together 16%.", "These are the 8 modes with the largest shares of the heat on this mesh of 1,458 wavevectors, each with its number of equivalent wavevectors, its frequency, speed and lifetime, and their joint share: branch 3 at q = (0, 0, 1/9), ×2, 11 cm⁻¹, 2.3 km/s, 47 ps, 3.1%; branch 2 at q = (0, 0, 1/9), ×2, 6 cm⁻¹, 1.4 km/s, 97 ps, 2.1%; branch 2 at q = (1/9, 1/9, 1/9), ×8, 12 cm⁻¹, 1.4 km/s, 22 ps, 1.8%; branch 3 at q = (1/9, 0, 1/9), ×4, 19 cm⁻¹, 2.7 km/s, 9.4 ps, 1.7%; branch 3 at q = (1/9, 0, 0), ×2, 17 cm⁻¹, 2.9 km/s, 12 ps, 1.7%; branch 3 at q = (1/9, 1/9, 1/9), ×8, 23 cm⁻¹, 2.6 km/s, 5.6 ps, 1.6%; branch 1 at q = (1/9, 1/9, 1/9), ×8, 9 cm⁻¹, 1.3 km/s, 22 ps, 1.5%; branch 3 at q = (0, 1/9, 0), ×2, 10 cm⁻¹, 2.2 km/s, 23 ps, 1.4%. The modes nearest Γ also stand for the longer waves that the mesh misses, so their shares, and those of the lowest frequencies, depend on the mesh. The four-phonon rates are sampled at random, so the lifetime and share of a mode that is scattered mostly that way can be far off.", "It would be 24% higher without four-phonon scattering, the same with one isotope of each element, and the same by relaxation times. Tunnelling between modes gives 24% of it, or 0.11 W/(m K), which is left out of the shares of the heat above. Our own correction for the longest sound waves, which phono3py's mesh samples poorly, gives 8% of the conductivity. In grains of 100 nm, whose walls scatter every phonon, it is 0.40 W/(m K), or 91% as much. That includes 0.11 W/(m K) of tunnelling, which was calculated again with the walls' scattering added to the modes' widths. Of the heat in those grains, tunnelling aside, half is carried below 26 cm⁻¹ and nine tenths below 70, and the lowest three branches carry 70%. With tunnelling, the conductivity within such a grain is 0.55 W/(m K) along a, 0.26 along b and 0.38 along c. Tunnelling isn't calculated again for the mean values without four-phonon scattering and with one isotope of each element, but is held at 0.11 W/(m K).", "By the fitted force constants, the lowest optical mode at Γ is 29 cm⁻¹, with 57% of its kinetic energy on Ba, 29% on Se and 12% on Au; and the lowest mode of the waves that double the cell, at q = (1/2, 1/2, 0), is 17 cm⁻¹, with 45% of its kinetic energy on Se, 32% on Au and 14% on Sn. Under 40 cm⁻¹ the fit can be off by tens of cm⁻¹, and can hide a weak instability. A mode can be low because its atoms are heavy, so these shares needn't show which atom is held most loosely.", "At 600 K its phonons are strongly damped. Heat then also shifts their frequencies, which is left out, and can change the value by a third or more.", "A separate calculation of its harmonic spectrum, by frozen waves, found no imaginary mode at its own wavevectors.", "The remaining notes are on the crystal's structure and ground state.", "The crystal lies 22 meV per atom above another structure of this formula, one built by analogy with a form of BaAu₂SnS₄, in space group C222_1.", "At its size, the gap in r²SCAN+rVV10 is typically 20 to 40% too narrow, by our tests, and can be under half the real one."]}, "run_times": {"this_property": ["Drawing of randomly displaced supercells: 1 s on 4 vCPUs (Intel Xeon).", "r²SCAN+rVV10 single point, 156 runs: from 6 s (24 atoms, 12 k-points) to 51 s (40 atoms, 2×2×2 k-mesh) on 16 vCPUs, summing to 41 min.", "r²SCAN+rVV10 single point, 26 runs: from 22 s (24 atoms, 9 k-points) to 34 s (32 atoms, 6 k-points) on 4 vCPUs (Intel Xeon), summing to 12 min.", "r²SCAN DFPT permittivity and Born charges with their ground state (8 atoms, 108 k-points, further k-points of its own for the field's response): 33 s on 16 vCPUs (AMD EPYC).", "phono3py and FourPhonon, phonon Boltzmann transport with three-phonon scattering and randomly sampled four-phonon processes, after a fit of force constants to given forces (8 atoms, 1,458 three-phonon q-points): 5.8 min on 16 vCPUs (AMD EPYC).", "Together these used 13 vCPU-hours."]}}